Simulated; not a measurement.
{"material": "amorphous SiO₂/largely crystalline HfO₂ with an oxide layer of 75% Al and 25% Ho", "family": "dipole layers between amorphous silica and largely crystalline hafnia", "design": {"dopant": "Al", "codopant": "Ho", "share": 25}, "added_cations_1e14_per_cm2": {"Al": 5.44, "Ho": 1.81}, "method": "Learned potentials made this structure. NEP89 quenched the two films, and PET-MAD relaxed them, and then, with every mass set to 25 u, melted the middle of the stack at 5000 K, held it at 3200 K for 4.5 ps, cooled it to 1400 K in 9 ps and then to 100 K, and relaxed it. r²SCAN in our DFT code at 500 eV (PAW, Γ point, dipole correction) then relaxed it for up to 12 steps, towards 0.12 eV/Å. Atoms tagged 0 stayed where the potentials put them, and those tagged 2 moved as one body. The undoped stacks' and crystalline oxides' values were calculated beforehand in our DFT code, with the same PAW files. A threshold shift is the vacuum step of a blank, which is the same stack with a layer of HfO₂, less this stack's. The learned potential is poor for open 4f shells, so it melted Y in place of Ho, and only the DFT relaxation tells the two apart. There Ho is trivalent, with its 4f electrons held in the core, so their levels are left out of the gap.", "check_against_measurements": "This method missed its check: for six elements, differences between mean shifts were 0.32 V off, where 0.25 was allowed and predicting no change gives 0.44. That supports a large change's direction, and not its size. The other quantities are unchecked. Measured with Al alone, in other stacks: +40 mV for each 10¹⁴/cm² (Suarez-Segovia et al., IEEE Electron Device Letters), and +0.12 V for 0.56 nm of its oxide (Zheng et al., IEEE Transactions on Electron Devices, 2022). No measured shift was compared for Ho.", "limits": "There is no silicon channel, gate metal or fixed charge, and the layer was put at the interface by hand. The potentials have no explicit long-range electrostatics. PET-MAD's energies favour large dipoles more than r²SCAN's do, so it probably exaggerates differences between layers. The slab's free faces can set its gap. The melt's height is fixed by an assumed volume for each oxide, which the added thickness mostly repeats.", "note": "This is one small glass. Its step scatters from glass to glass by 0.6 to 1.2 V, depending on the layer, so only the mean of many is a prediction. A state's shares are as our DFT code divides it among the atoms, and another division would give other shares.", "caution": "Some of these results are doubtful; see the notes after them.", "zero_of_the_shifts": "The blank only adds HfO₂ to HfO₂, which should shift nothing, yet its vacuum step lies 0.26 ± 0.05 V from that of the stack with no layer, for an unknown cause. So the zero of these shifts is unsure by about that much, and those from the blank were mostly more negative than the measured ones.", "threshold_shift_of_all_cells_V": {"mean": 0.084, "standard_error": 0.072, "cells": 127, "mean_from_the_stack_with_no_layer": 0.348}, "r2SCAN": {"vacuum_step_hafnia_less_silica_eV": -2.127, "slab_gap_eV": 3.164, "highest_filled_state_shares": {"Si": 0.02, "O": 0.95, "Hf": 0.01, "Ho": 0.02, "Al": 0.01}, "lowest_empty_state_shares": {"Si": 0.0, "O": 0.39, "Hf": 0.61, "Ho": 0.0, "Al": 0.0}, "threshold_shift_V": 0.106, "largest_force_left_eV_per_angstrom": 0.101, "dopants": {"Al": {"effective_coordination_number": 4.39, "oxygen_bond_angstrom": 1.809, "share_of_its_oxygens_on_Si": 0.12, "share_of_its_oxygens_on_Hf": 0.88}, "Ho": {"effective_coordination_number": 4.77, "oxygen_bond_angstrom": 2.235, "share_of_its_oxygens_on_Si": 0.36, "share_of_its_oxygens_on_Hf": 0.73}}, "Si_O_Si_bridges": 44, "oxygens_on_one_Si": 8, "O_O_bonds": 0}, "structure_from_the_learned_potentials": {"cell_angstrom": [10.5, 10.5, 28.0], "elements": "Si O O Si O O Si O O O O O O O O O O O Si Si O Si O O O O Si Si O O Si O O Si Si O Si O Si Si O O O O Si Si O O O O O O O Si Si O O O Si Si Si O O Si O O O Si O O O Si O Hf Hf O Hf O O O Hf O O Hf O O O O O O Hf Hf Hf O O O O Hf O Hf Hf O O Hf Hf O O Hf O Hf Hf O Hf O Hf O Hf O O O O O Hf O O Hf O O O Hf O O O O O O O O O O O Hf O Hf Ho O O Ho O Al Al O O Al Al O O Al O O Al O O O", "tags": "11011001011100100110111101100100010001010000011110010010001101101000101011122212211221222112121122221112122112222112111122112212112121122122111211111111111111111111", "positions_angstrom": [[2.741, 9.707, 10.777], [3.339, 6.605, 9.663], [6.627, 9.704, 5.206], [7.872, 6.078, 10.714], [6.742, 6.665, 11.672], [6.718, 4.893, 7.4], [4.509, 2.993, 8.113], [5.902, 2.911, 8.922], [7.6, 8.615, 7.498], [4.713, 2.38, 11.43], [5.689, 7.538, 13.911], [6.717, 9.323, 10.054], [5.556, 5.339, 5.062], [1.045, 4.351, 5.723], [3.929, 9.772, 9.66], [8.348, 3.036, 8.063], [1.243, 9.675, 5.337], [4.198, 6.144, 12.164], [0.27, 5.919, 10.733], [0.204, 8.68, 6.113], [2.933, 8.337, 11.6], [6.947, 9.988, 11.547], [2.771, 0.503, 11.685], [0.344, 7.171, 9.701], [4.457, 6.346, 7.182], [9.813, 0.607, 13.879], [5.247, 9.119, 13.94], [7.862, 9.688, 6.282], [9.864, 2.401, 6.026], [0.284, 4.483, 10.051], [4.021, 10.445, 8.222], [7.293, 3.114, 5.615], [2.915, 6.08, 5.089], [0.808, 2.971, 9.731], [3.371, 5.82, 8.245], [4.822, 3.277, 6.533], [7.117, 3.914, 8.643], [10.311, 1.845, 10.355], [1.555, 5.878, 5.979], [3.035, 6.761, 11.263], [3.652, 4.265, 8.662], [3.831, 10.454, 5.102], [1.917, 5.953, 7.56], [3.85, 1.557, 8.312], [6.113, 4.17, 6.061], [3.166, 2.111, 11.664], [7.945, 7.022, 9.414], [8.797, 7.783, 16.071], [7.306, 1.098, 11.33], [1.891, 1.73, 5.955], [5.171, 9.845, 7.241], [2.236, 2.764, 10.469], [8.015, 0.734, 6.771], [0.844, 2.901, 6.459], [5.677, 6.283, 12.87], [9.223, 9.119, 5.605], [2.683, 10.059, 7.387], [0.941, 3.118, 8.073], [0.2, 8.728, 9.297], [7.819, 8.604, 9.117], [2.395, 0.167, 5.9], [1.589, 6.077, 11.695], [8.365, 9.608, 12.246], [8.362, 2.306, 6.592], [1.27, 9.629, 10.076], [4.749, 7.971, 5.183], [0.517, 7.113, 5.721], [4.431, 6.442, 5.568], [9.216, 9.306, 9.604], [0.293, 8.938, 7.72], [7.468, 4.593, 10.096], [5.069, 9.499, 5.642], [2.793, 2.634, 13.121], [9.133, 2.423, 14.693], [9.289, 1.007, 11.892], [3.633, 9.18, 21.118], [4.751, 7.431, 21.407], [6.116, 0.428, 22.879], [10.106, 7.481, 19.131], [3.632, 5.685, 21.119], [4.748, 0.43, 21.404], [2.18, 7.604, 18.898], [2.809, 1.192, 15.754], [7.414, 9.174, 22.508], [3.633, 2.182, 21.117], [2.362, 9.18, 16.919], [8.884, 5.677, 21.119], [6.16, 2.174, 20.921], [8.558, 0.424, 22.93], [8.208, 5.282, 18.111], [9.533, 9.412, 15.259], [2.166, 9.178, 22.512], [1.042, 5.882, 18.863], [3.309, 3.932, 22.931], [2.613, 6.886, 15.792], [5.126, 5.78, 17.155], [8.558, 3.922, 22.928], [4.748, 3.933, 21.405], [8.563, 7.426, 22.936], [7.411, 2.173, 22.505], [3.6, 0.404, 17.327], [6.118, 9.996, 14.997], [8.35, 0.812, 16.077], [2.163, 2.18, 22.507], [3.618, 7.356, 17.475], [0.867, 3.931, 22.881], [8.885, 9.174, 21.118], [0.92, 9.249, 18.608], [4.982, 0.424, 19.278], [10.002, 7.426, 21.41], [9.998, 3.925, 21.405], [0.914, 9.169, 20.927], [7.413, 5.675, 22.508], [2.203, 0.289, 18.853], [6.216, 9.134, 18.811], [3.315, 7.433, 22.938], [1.154, 2.079, 18.836], [7.435, 7.59, 18.455], [10.396, 2.164, 17.341], [5.464, 1.678, 16.928], [6.162, 9.172, 20.923], [6.121, 7.426, 22.881], [3.96, 4.009, 17.183], [3.011, 2.515, 18.136], [6.117, 3.929, 22.879], [2.163, 5.681, 22.51], [4.822, 9.094, 17.366], [0.91, 2.174, 20.923], [5.431, 3.856, 19.003], [6.339, 1.952, 18.796], [6.161, 5.676, 20.923], [9.222, 4.086, 15.888], [0.911, 5.674, 20.925], [0.025, 3.984, 19.161], [0.605, 3.095, 14.578], [3.309, 0.432, 22.929], [8.882, 2.173, 21.115], [2.798, 5.267, 18.146], [0.872, 7.425, 22.886], [0.867, 0.43, 22.88], [8.129, 2.548, 18.246], [6.356, 5.797, 18.749], [4.987, 7.344, 19.302], [9.999, 0.425, 21.405], [6.47, 2.979, 12.46], [3.691, 9.178, 14.344], [9.316, 6.014, 11.48], [0.817, 5.155, 15.259], [6.966, 2.288, 14.496], [8.954, 6.924, 17.607], [9.083, 0.842, 17.781], [0.679, 8.633, 14.638], [10.159, 9.857, 17.139], [2.256, 2.495, 14.716], [9.24, 3.823, 17.646], [10.189, 0.498, 19.319], [2.796, 4.003, 15.612], [6.604, 1.032, 15.61], [7.506, 0.14, 18.53], [0.063, 5.936, 17.159], [2.312, 8.557, 15.178], [8.828, 2.766, 12.731], [6.102, 4.869, 13.427], [5.62, 9.727, 12.447]]}, "structure_after_r2SCAN": {"cell_angstrom": [10.5, 10.5, 28.0], "elements": "Si O O Si O O Si O O O O O O O O O O O Si Si O Si O O O O Si Si O O Si O O Si Si O Si O Si Si O O O O Si Si O O O O O O O Si Si O O O Si Si Si O O Si O O O Si O O O Si O Hf Hf O Hf O O O Hf O O Hf O O O O O O Hf Hf Hf O O O O Hf O Hf Hf O O Hf Hf O O Hf O Hf Hf O Hf O Hf O Hf O O O O O Hf O O Hf O O O Hf O O O O O O O O O O O Hf O Hf Ho O O Ho O Al Al O O Al Al O O Al O O Al O O O", "tags": "11011001011100100110111101100100010001010000011110010010001101101000101011122212211221222112121122221112122112222112111122112212112121122122111211111111111111111111", "positions_angstrom": [[2.681, 9.72, 10.76], [3.282, 6.625, 9.641], [6.627, 9.704, 5.206], [7.817, 6.086, 10.712], [6.668, 6.728, 11.608], [6.718, 4.893, 7.4], [4.509, 2.993, 8.113], [5.913, 2.908, 8.917], [7.6, 8.615, 7.498], [4.628, 2.234, 11.104], [5.474, 7.503, 13.821], [6.665, 9.121, 10.057], [5.556, 5.339, 5.062], [1.045, 4.351, 5.723], [3.885, 9.773, 9.664], [8.348, 3.036, 8.063], [1.243, 9.675, 5.337], [4.101, 6.11, 12.083], [0.193, 5.92, 10.698], [0.204, 8.68, 6.113], [2.789, 8.324, 11.562], [6.774, 9.858, 11.523], [2.658, 0.514, 11.68], [0.309, 7.182, 9.69], [4.457, 6.346, 7.182], [9.797, 0.758, 13.453], [4.979, 9.068, 13.746], [7.862, 9.688, 6.282], [9.864, 2.401, 6.026], [0.161, 4.491, 10.004], [4.021, 10.445, 8.222], [7.293, 3.114, 5.615], [2.915, 6.08, 5.089], [0.728, 2.992, 9.676], [3.371, 5.82, 8.245], [4.822, 3.277, 6.533], [7.117, 3.914, 8.643], [10.222, 1.813, 10.116], [1.555, 5.878, 5.979], [2.937, 6.755, 11.224], [3.652, 4.265, 8.662], [3.831, 10.454, 5.102], [1.917, 5.953, 7.56], [3.85, 1.557, 8.312], [6.113, 4.17, 6.061], [3.119, 2.097, 11.536], [7.981, 6.947, 9.362], [8.419, 7.809, 15.41], [7.162, 0.903, 11.14], [1.891, 1.73, 5.955], [5.171, 9.845, 7.241], [2.118, 2.779, 10.438], [8.015, 0.734, 6.771], [0.844, 2.901, 6.459], [5.58, 6.258, 12.77], [9.223, 9.119, 5.605], [2.683, 10.059, 7.387], [0.941, 3.118, 8.073], [0.169, 8.739, 9.29], [7.802, 8.532, 9.101], [2.395, 0.167, 5.9], [1.498, 6.049, 11.683], [8.08, 9.516, 12.477], [8.362, 2.306, 6.592], [1.213, 9.67, 10.052], [4.749, 7.971, 5.183], [0.517, 7.113, 5.721], [4.431, 6.442, 5.568], [9.168, 9.291, 9.652], [0.293, 8.938, 7.72], [7.389, 4.589, 10.122], [5.069, 9.499, 5.642], [2.934, 2.768, 12.958], [8.924, 2.509, 14.24], [9.155, 1.002, 11.572], [3.264, 9.3, 20.487], [4.381, 7.552, 20.776], [5.746, 0.549, 22.248], [9.711, 7.586, 18.534], [3.262, 5.806, 20.488], [4.379, 0.551, 20.773], [1.787, 7.722, 18.306], [2.31, 1.327, 15.301], [7.044, 9.295, 21.877], [3.264, 2.303, 20.486], [1.929, 9.273, 16.342], [8.514, 5.798, 20.488], [5.79, 2.295, 20.29], [8.188, 0.545, 22.298], [7.833, 5.398, 17.494], [9.075, 9.403, 14.488], [1.796, 9.299, 21.88], [0.674, 6.002, 18.242], [2.94, 4.053, 22.3], [2.171, 6.952, 15.246], [4.738, 5.9, 16.549], [8.188, 4.044, 22.297], [4.378, 4.054, 20.774], [8.193, 7.547, 22.304], [7.041, 2.294, 21.874], [3.207, 0.499, 16.771], [5.84, 10.019, 14.726], [8.049, 0.876, 15.462], [1.793, 2.301, 21.876], [3.228, 7.458, 16.898], [0.497, 4.052, 22.25], [8.515, 9.295, 20.487], [0.504, 9.349, 17.963], [4.618, 0.552, 18.66], [9.632, 7.547, 20.779], [9.628, 4.046, 20.774], [0.544, 9.29, 20.296], [7.044, 5.796, 21.877], [1.795, 0.4, 18.25], [5.848, 9.254, 18.185], [2.945, 7.554, 22.306], [0.767, 2.186, 18.188], [7.058, 7.716, 17.803], [10.042, 2.234, 16.648], [5.102, 1.821, 16.324], [5.792, 9.293, 20.292], [5.752, 7.547, 22.25], [3.579, 4.131, 16.66], [2.653, 2.645, 17.635], [5.747, 4.05, 22.248], [1.793, 5.802, 21.88], [4.39, 9.196, 16.827], [0.54, 2.295, 20.292], [5.074, 3.984, 18.405], [5.988, 2.077, 18.17], [5.791, 5.797, 20.292], [8.943, 4.223, 15.306], [0.541, 5.795, 20.294], [-0.369, 4.085, 18.52], [0.318, 3.313, 13.862], [2.939, 0.553, 22.298], [8.513, 2.294, 20.484], [2.472, 5.407, 17.654], [0.502, 7.546, 22.255], [0.498, 0.551, 22.249], [7.769, 2.656, 17.594], [5.984, 5.925, 18.119], [4.626, 7.46, 18.69], [9.629, 0.546, 20.774], [6.358, 3.041, 11.977], [3.421, 9.187, 14.088], [9.258, 6.035, 11.492], [0.451, 5.366, 14.625], [6.754, 2.301, 13.932], [8.583, 7.034, 16.976], [8.744, 0.875, 17.136], [0.289, 8.62, 13.978], [9.731, 9.867, 16.517], [1.891, 2.675, 14.277], [8.873, 3.952, 17.052], [9.798, 0.624, 18.683], [2.287, 4.175, 15.212], [6.302, 1.13, 15.088], [7.131, 0.26, 17.898], [-0.298, 6.079, 16.553], [1.879, 8.622, 14.637], [8.642, 2.774, 12.236], [6.038, 4.817, 13.197], [5.352, 9.605, 12.237]]}, "notes_on_the_results": {"known_limit": "Where our DFT code holds a lanthanide's 4f shell in the core, it uses pslibrary's PAW files with an added f projector. That projector was set by agreement with VASP, so a repeat in VASP isn't wholly independent. "}, "run_times": ["melt and quench of 2 cells with the learned potential PET-MAD, 64 runs (164 atoms): 3,241 to 6,886 s each on 4 vCPUs (AMD EPYC, Intel Xeon).", "r²SCAN relaxation in our DFT code, 128 runs (164 atoms): 120 to 968 s each on 16 vCPUs (AMD EPYC, Intel Xeon).", "HSE06 single point in our DFT code, 4 runs (164 atoms): 566 to 756 s each on 16 vCPUs (AMD EPYC, Intel Xeon)."]}